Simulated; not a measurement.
{"formula": "La3ZrSb5", "space_group": "P6_3/mcm", "property": "optical response and colour of a metal", "method": {"name": "r²SCAN+rVV10", "program": "dft", "known_error": "In our tests on 21 metals, its reflectance near 633 nm missed the measured one by 4 percentage points in the median, but by 19 to 28 in copper, TiN and AuAl₂, and in an earlier test by 38 in VN."}, "notes": ["The spectrum is that of independent particles, without local fields or spin–orbit coupling. The free electrons' damping isn't calculated, but taken as 0.1 eV. The transitions between bands are smeared by 0.1 eV, and their lifetimes, which would smooth peaks and dips, are left out.", "A reflectance is a flat surface's at normal incidence, and the colour is that of its mirror reflection in daylight. They and ε are means over polarisations. The film is free-standing and has that mean ε, and the sunlight is AM1.5G. The sphere is far smaller than the wavelength, and a value for a range is a mean over photon energy.", "r²SCAN+rVV10 misplaces the f levels of La, so the transitions from or to them are unreliable.", "The lowest plasmon is taken as the first energy at which ε₁ rises through zero with an ε₂ under 2, or under 5 if that zero is sharp. The strongest peak of energy loss can lie far higher. Over 8 eV ε₁ often grazes zero, so the plasmon can be many eV wide, and another zero could have counted. Its energy hasn't been tested against measurement."], "values": {"unscreened_plasma_energy_of_free_electrons_eV": 3.14, "least_unscreened_plasma_energy_over_polarisations_eV": 1.92, "polarisation_of_plasmon_and_onset": "along c", "lowest_plasmon_eV": 14.52, "interband_onset_eV": null, "reflectance_percent": {"450 nm": 48, "550 nm": 49, "633 nm": 50, "650 nm": 51}, "permittivity_at_633_nm": {"ε1": 6.0, "ε2": 19}, "interband_ε2": {"0.5 eV": 24, "0.75 eV": 17, "1 eV": 14, "1.25 eV": 18, "1.5 eV": 17, "2 eV": 18, "3 eV": 15, "5 eV": 10}, "colour_CIELAB": {"L*": 75, "a*": 1, "b*": 1, "C*": 1}, "sunlight_absorbed_by_an_opaque_piece_percent": 50, "daylight_through_a_10_nm_film_percent": 25, "width_of_hyperbolic_range_eV": 0.0, "absorption_of_a_small_sphere_in_water_um2_per_um3": {"400 to 700 nm": 13, "700 to 1350 nm": 4.6}, "mean_interband_ε2_from_800_to_2500_nm": 18}, "structure": {"cell": {"a": 9.634, "c": 6.373}, "sites": [["La", "6g", 0.3829, 0, 0.25], ["Zr", "2b", 0, 0, 0], ["Sb", "4d", "1/3", "2/3", 0], ["Sb", "6g", 0.7414, 0, 0.25]], "relaxed_in": "r²SCAN+rVV10", "starting_structure": "a calculated one from the Materials Project"}, "ground_state": {"method": "r²SCAN+rVV10", "program": "dft", "energy_above_hull_meV_per_atom": 0, "magnetic_order": "none"}, "notes_on_the_results": {"notes": ["The free electrons' plasma energy is 3.14 eV (1.9 across c and 4.7 along c). The plasmon is given for light polarised along c, where the crystal conducts best. That polarisation's ε₁ first rises through zero at 1.18 eV, but with an ε₂ of 22 that is too damped to count as a plasmon. The lowest zero that is sharp, or has little loss, is the plasmon at 14.52 eV.", "Up to 8 eV, the mean ε₂ of the transitions between bands has a local peak of 21 at 1.8 eV. For light polarised along c, the ε₂ of the transitions between bands is already over 1 at 0.3 eV, the lowest energy that is looked at, so no onset is given. A clear window, in which it stays under 1 just above the plasmon, is looked for only where the plasmon lies under 5 eV.", "At 633 nm, by axis, ε is 10 + 18i across c and −2.8 + 20i along c. Depending on the polarisation, it reflects 47% across c and 57% along c, a contrast of 10 points.", "The absorption of a small sphere of it in water has no strong, clear peak between 0.5 and 5 eV, but rises to 52 μm² per μm³ by 5 eV. The sphere's plasmon needs ε₁ near −3.5 and a small ε₂.", "From 3.35 eV to 3.98 eV, ε₁ is negative for one polarisation and positive for another, and that is the widest of several such stretches. But to count as hyperbolic it has to be larger in size than ε₂ in both, and no such range is 0.05 eV wide. Within that stretch it comes nearest at 3.73 eV, where ε is 2.2 + 13i across c and −1.8 + 10i along c."]}, "run_times": {"this_property": ["r²SCAN+rVV10 single point with independent-particle optics (18 atoms, 175 k-points, 221 empty bands): 2.0 h on 16 vCPUs (AMD EPYC)."]}}